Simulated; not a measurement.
{"formula": "TiNbAuAl", "space_group": "Pmmm", "property": "magnetic ground state among collinear orders", "method": {"name": "r²SCAN", "program": "dft", "known_error": "On metals with no moment on V to Ni or in an f shell in our tests, it told rightly whether a magnet has a net moment or is an antiferromagnet in 4 of 7, gave moments to 7 of 18 that have no magnetic order, and made weak magnets' moments several times too large. Its competing phases and elements may have used any of our builds. Put on one zero, their energies agreed within 0.13 meV per atom in nine of ten, but about one magnetic run in fifty ended in another state."}, "notes": ["The moments are spins alone, and a site's is that within a sphere whose radius is about 0.4 of its atom's shortest bond.", "The values with spin–orbit coupling rest on a further run, with no atom moved and the spins started along c. All the others leave it out."], "caution": "Some of these results are doubtful; see the notes after them.", "values": {"magnetic_order": "antiferromagnetic", "kind_of_order_is_decided_in_this_method": true, "net_moment_μB_per_formula_unit": 0.0, "site_moments_μB": {"Ti": [0.48, -0.48]}, "with_spin_orbit": {"sizes_of_spin_moments_μB": {"Ti": 0.49}}, "without_it_on_the_same_k_points": {"sizes_of_spin_moments_μB": {"Ti": 0.5}}, "list_of_orders": [{"order": "the ground state's order (spins opposed in all of the Ti–Ti pairs at 3.74 Å)", "energy_meV_per_magnetic_atom": -11.6}, {"order": "no moments", "energy_meV_per_magnetic_atom": 0}]}, "structure": {"cell": {"a": 3.796, "b": 4.113, "c": 4.24}, "sites": [["Ti", "1a", 0, 0, 0], ["Nb", "1f", 0.5, 0.5, 0], ["Au", "1d", 0.5, 0, 0.5], ["Al", "1g", 0, 0.5, 0.5]], "relaxed_in": "r²SCAN", "starting_structure": "a calculated one from the Alexandria database"}, "ground_state": {"method": "r²SCAN", "program": "dft", "energy_above_hull_meV_per_atom": 48}, "notes_on_the_results": {"notes": ["By their coarse meshes of k-points, the list's energies can be several meV off.", "Spins are opposed in all of the Ti–Ti pairs at 3.80 Å and in none at 4.11 Å. The spins form alternating (100) layers, 3.8 Å apart. DFT often gives a metal weak moments that the real one lacks, so this one's may not be real.", "This is the lowest state found from nine collinear starts. The list's distances and energies, per Ti, are from rougher runs with fewer k-points, on the structure relaxed from parallel spins. With the two compared states relaxed and with the full k-points, this state lies 13.4 meV per Ti below the state without moments."]}}